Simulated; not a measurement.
{"formula": "CaPd4In3", "space_group": "P4/mmm", "property": "plasma frequency and Fermi velocity", "method": {"name": "r²SCAN", "program": "The DFT code and BoltzTraP2 26.3.1", "known_error": "In our tests on 28 metals, its plasma frequencies missed the measured ones by 13% in the median and were mostly too high, most of all in the magnets Fe and FeSn, at 1.7 and 2.6 times the measured."}, "notes": ["BoltzTraP2 interpolated the bands from 904 irreducible k-points. The sums over the Fermi surface are at 300 K, without spin–orbit coupling. The plasma frequency is Drude's, unscreened. All electrons are taken to have one mean free path λ, which isn't calculated. Correlations that make electrons heavier are left out."], "values": {"plasma_frequency_eV": 6.55, "rms_fermi_velocity_1e5_m_per_s": 8.93, "resistivity_times_mean_free_path_1e-16_ohm_m2": 10.5, "lowest_plasma_frequency_eV": 6.27, "highest_plasma_frequency_eV": 6.68, "resistivity_times_mean_free_path_along_best_axis_1e-16_ohm_m2": 10.2, "resistivity_times_mean_free_path_along_worst_axis_1e-16_ohm_m2": 11.2}, "structure": {"cell": {"a": 4.686, "c": 6.656}, "sites": [["Ca", "1a", 0, 0, 0], ["Pd", "4i", 0, 0.5, 0.2695], ["In", "1b", 0, 0, 0.5], ["In", "1c", 0.5, 0.5, 0], ["In", "1d", 0.5, 0.5, 0.5]], "relaxed_in": "r²SCAN", "starting_structure": "a calculated one from the Alexandria database"}, "ground_state": {"method": "r²SCAN", "program": "dft", "energy_above_hull_meV_per_atom": 40, "magnetic_order": "none"}, "notes_on_the_results": {"notes": ["The plasma frequency is 6.68 eV in the ab plane and 6.27 along c, with a root mean square of 6.55. On their own k-mesh, these sums have 0.38 states per eV and atom at the Fermi level.", "The resistivity times λ is 10.2 × 10⁻¹⁶ Ω m² in the ab plane and 11.2 along c, with a harmonic mean of 10.5."]}, "run_times": {"this_property": ["r²SCAN single point with band energies, 2 runs (8 atoms, 294 k-points): 13 s (bands at 60 k-points) and 15 s (bands at 144 k-points) on 4 vCPUs (AMD EPYC).", "r²SCAN single point with band energies, 5 runs (8 atoms, 294 k-points): from 11 s (bands at 354 k-points) to 19 s (bands at 904 k-points) on 16 vCPUs (AMD EPYC), summing to 78 s.", "BoltzTraP2, band interpolation and Boltzmann transport, 4 runs (8 atoms, 6 bands): from 13 s (60 irreducible k-points) to 17 s (904 irreducible k-points) on 4 vCPUs (AMD EPYC), summing to 59 s.", "Together these used 27 vCPU-minutes."]}}